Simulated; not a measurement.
{"formula": "CdP2", "space_group": "P4_32_12", "property": "relaxed structure and ground state", "method": {"name": "r²SCANh", "program": "dft", "in_general": "The crystal is relaxed with density functional theory in a plane-wave PAW code, using r²SCANh, a hybrid of r²SCAN with a tenth of exact exchange, with spin. DFT starts from a learned potential's guess (PET-MAD or PET-OMat) where that lies near the starting structure, and from the starting structure too where the guess goes far. A few collinear magnetic orders are tried wherever a moment survives, and the relaxation keeps the starting symmetry unless such an order lowers it. All this is at 0 K, for perfectly ordered crystals, without zero-point energy, spin–orbit coupling, a Hubbard U or long-range dispersion forces. Here r²SCAN relaxes each crystal first and searches its magnetic orders. r²SCANh then relaxes it again on a coarser k-mesh, and its energy is corrected to the usual mesh by the change that r²SCAN shows between the two. That leaves an error of about 2 meV per atom in an insulator, and up to 20 in a metal. Where both functionals give a crystal no moments and a gap of over 0.15 eV, and r²SCAN shows that the coarser mesh displaces its structure, that is corrected in the same way."}, "values": {"volume_Å3_per_atom": 23.27, "density_g_per_cm3": 4.15, "formation_energy_eV_per_atom": -0.216, "band_gap_eV": 2.15, "least_direct_gap_eV": 2.29, "magnetic_order": "none"}, "structure": {"cell": {"a": 5.309, "c": 19.816}, "sites": [["Cd", "8b", 0.1275, 0.3475, 0.2015], ["P", "8b", 0.0192, 0.0234, 0.626], ["P", "8b", 0.1926, 0.7139, 0.4347]], "relaxed_in": "r²SCANh", "starting_structure": "a calculated one from the Materials Project", "before_relaxation": {"space_group": "P4_32_12", "cell": {"a": 5.316, "c": 19.846}, "sites": [["Cd", "8b", 0.127, 0.3465, 0.2016], ["P", "8b", 0.0197, 0.0243, 0.626], ["P", "8b", 0.1925, 0.7142, 0.4345]]}}, "notes_on_the_results": {"notes": ["Relaxed CdP₂: space group P4_32_12, 24 atoms in the primitive cell, 23.27 Å³ per atom, 4.15 g/cm³", "Neighbours: Cd has 4 P (1 at 2.55, 1 at 2.59 and 2 at 2.60 Å) [CdP₄ tetrahedron, angles 99 to 125°]. P1 has 2 P at 2.17 and 2.21 Å (111° apart) and 2 Cd at 2.59 and 2.60 Å. P2 has 2 P at 2.17 and 2.21 Å (110° apart) and 2 Cd at 2.55 and 2.60 Å.", "Formation energy: −0.216 eV per atom, from hcp Cd (space group P6_3/mmc) and black P (space group Cmce; measured enthalpies usually start from red P or else from white P, which lies higher).", "Magnetism: no moments.", "r²SCAN had relaxed the crystal to 23.38 Å³ per atom.", "Band gap (r²SCANh): 2.15 eV, indirect, from a point near k = (0.27, 0.27, 0) to a point near k = (0.07, 0.07, 0). The least direct gap is 2.29 eV, at a point near k = (0.04, 0.04, 0). On this structure r²SCAN's gap is 1.66 eV, and its least direct gap is 1.80 eV. Here k is in the reciprocal axes of the conventional cell."]}, "run_times": {"this_calculation": ["r²SCAN single point, 4 runs (24 atoms): from 12 s (16 k-points) to 59 s (18 k-points, spin-polarised) on 4 vCPUs (AMD EPYC), summing to 2.0 min.", "r²SCAN relaxation (24 atoms, 18 k-points, 5 steps): 62 s on 4 vCPUs (AMD EPYC).", "r²SCANh relaxation (24 atoms, 16 k-points, 4 steps): 7.4 min on 16 vCPUs (AMD EPYC).", "r²SCAN single point with band energies, 2 runs (24 atoms, 18 k-points): 13 s (bands at 16 k-points) and 31 s (bands at 25 k-points) on 16 vCPUs (AMD EPYC).", "r²SCAN single point with band energies, 2 runs (24 atoms, 18 k-points, bands at 10 k-points): 34 to 39 s each on 4 vCPUs (AMD EPYC).", "r²SCANh single point with band energies (24 atoms, 18 k-points, bands at 4 k-points): 3.0 min on 16 vCPUs (Intel Xeon).", "Together these used 3.3 vCPU-hours."]}}